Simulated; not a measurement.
{"formula": "YSc2In3Se6", "space_group": "C2/m", "property": "point defect", "of": {"defect": "Sc on Y's site"}, "method": {"name": "DD-RSH-CAM supercell at one k-point, with the atoms held where r²SCAN+rVV10 left them after a search in PBEsol, and corrected for its size", "program": "VASP 6.6.1, with our DFT code for the band gap and the permittivities, and pydefect 0.10.1 for the correction"}, "notes": ["Charges from +2 to −2 were calculated, in a supercell of 48 atoms whose images lie 11.2 Å apart. There, at one mean-value k-point, away from Γ, VASP relaxed 15 defect structures with PBEsol, and then, with r²SCAN+rVV10, the best at each charge that the defect held. A relaxation stops, often at its first step in the second functional, once it is predicted to gain under 4 meV more in the first or 8 meV in the second, and that gain is counted. One that runs out of steps may have up to 50 meV left. The size correction (after Kumagai and Oba) uses a static permittivity of 30 to 54 by axis.", "Where Sc has a partly filled d or f shell, its levels are less sure, since its structures and spins come from semilocal functionals, and a hybrid too can misplace such a shell.", "An electron that might trap itself beside it wasn't sought. Only the nearest neighbours are listed, so longer bonds may be left out."], "caution": "The crystal's structure or ground state is in some doubt; see the notes after the results.", "structure": {"cell": {"a": 6.879, "b": 11.895, "c": 7.959, "beta": 106.67}, "sites": [["Y", "2a", 0, 0, 0], ["Sc", "4g", 0, 0.3332, 0], ["In", "2d", 0, 0.5, 0.5], ["In", "4h", 0, 0.1625, 0.5], ["Se", "4i", 0.2799, 0, 0.7994], ["Se", "8j", 0.2414, 0.1733, 0.2053]], "relaxed_in": "r²SCAN+rVV10", "starting_structure": "a calculated one from the Alexandria database"}, "values": {"host_band_gap_eV": 0.76, "stable_charges": [0], "transition_levels": []}, "ground_state": {"method": "r²SCAN+rVV10", "program": "our DFT code", "energy_above_hull_meV_per_atom": 40, "magnetic_order": "none"}, "notes_on_the_results": {"notes": ["VASP then ran DD-RSH-CAM on one of the defect's structures and on the perfect cell, with the atoms held. Those are the states that were stable in r²SCAN or might become so, with any other spin that lay lowest in PBEsol but that neither of the two could hold, and the hybrid hasn't tested any other charge. The valence-band top is the perfect cell's highest level, moved by r²SCAN's step from its k-point to the true top, and the gap of 0.8 eV is DD-RSH-CAM's by our DFT code. DD-RSH-CAM's share of exact exchange falls from 100% at short range to 10% at long range, which is the inverse of the crystal's electronic permittivity, and is half way between at 0.4 Å.", "The defect is neutral at every Fermi level, with no level found in the gap. No positive state was found to be stable in the gap. No negative state was found to be stable in the gap.", "Counting from the valence-band top, the study from r²SCAN+rVV10's energies, in HSE06's gap of 0.7 eV, has no level in the gap.", "At a charge of 0, it has 6 Se at 2.72 to 2.75 Å, where Y had 6 Se at 2.84 Å.", "The remaining notes are on the crystal's structure and ground state.", "In r²SCAN+rVV10, a gap as narrow as this crystal's is often half the real one, or less."], "on_the_method": {"known_error": "This sort of defect wasn't checked systematically, but donors' levels deeper than 0.1 eV were 0.4 eV from measured ones on average, and anion vacancies' 0.2 eV."}}, "run_times": {"this_property": ["Our DFT code, r²SCAN DFPT permittivity and Born charges with their ground state (12 atoms, 84 k-points, 525-point k-mesh for the density and further k-points of its own for the field's response): 4.2 min on 16 vCPUs (AMD EPYC).", "Our DFT code, RPA@r²SCAN dielectric matrix at one q-point with its ground state (12 atoms, 3 k-points, 1,301 empty bands, 150 eV screening cutoff): 33 s on 16 vCPUs (AMD EPYC).", "Our DFT code, DD-RSH-CAM single point (12 atoms, 48 k-points): 2.4 min on 16 vCPUs (Intel Xeon).", "Our DFT code, DD-RSH-CAM's screened stand-in single point with band energies (12 atoms, 48 k-points, bands at 4 k-points): 5.5 min on 16 vCPUs (Intel Xeon).", "Our DFT code, r²SCAN single point (12 atoms, 30 k-points): 13 s on 4 vCPUs (AMD EPYC).", "Our DFT code, r²SCAN single point (12 atoms, 160 k-points): 11 s on 16 vCPUs (AMD EPYC).", "Our DFT code, r²SCAN single point with band energies, 2 runs (12 atoms, 84 k-points): 10 s (bands at 36 k-points) and 17 s (bands at 135 k-points) on 16 vCPUs (AMD EPYC).", "Our DFT code, HSE06 single point with band energies (12 atoms, 48 k-points, bands at 4 k-points): 3.6 min on 16 vCPUs (AMD EPYC).", "Our DFT code, r²SCAN single point with band energies (12 atoms, 63 k-points, bands at 4 k-points): 14 s on 4 vCPUs (AMD EPYC).", "Our DFT code, r²SCAN DFPT Γ-point phonons, permittivity and Born charges with their ground state (12 atoms, 84 k-points, 525-point k-mesh for the density and further k-points of its own for the field's response): 5.2 min on 16 vCPUs (AMD EPYC).", "pydefect, finite-size charge corrections, 12 runs: 2 to 3 s each on 4 vCPUs, summing to 26 s.", "Its runs, timed or not, include those on the perfect crystal, and the semilocal search for the defect's structures."]}}